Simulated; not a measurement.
{"series": "Core levels after adsorption of WF6 on bare silicides and aluminides", "what_changes": "the compound", "about": "These values are gathered from the members' own records, and the series may have further members that aren't given here. A pair of members is compared in the methods that have both. The methods disagree on it if two put it in opposite orders, each by more than any stated margin, and it's otherwise too close to tell if one is within that margin. Signs are counted likewise. A percentage is null where the mean size is within the margin. Agreement between methods doesn't show that they're right.", "quantities": [{"quantity": "W 4f7/2 binding energy from the Fermi level, in eV", "methods_and_checks": ["Plane-wave PAW DFT in VASP 6.6.1, as the difference of total energies with and without a core hole, corrected on a surface for the hole's periodic images. Each functional takes the same structure, which r²SCAN+rVV10 in our DFT code relaxed, mostly from a learned potential's proposal. Each element's binding energies are tied to one measured line, so the functionals' agreement on their size shows little, and it's their changes between members that test them. The runs have a frozen core, and on our test molecules r²SCAN's 2p shifts of Al, Si, P and S were on average 6 to 7% larger than all-electron PySCF's, by up to 0.6 eV, and some metals' were off by as large a share or more. A small shift whose initial- and final-state parts nearly cancel can be off by a larger one. A member with unlike atoms of an element gives the sort that its note names. Unless the quantity names an element, that atom can be of another element from one member to the next, as the one that binds comes first. Outside metals each face has its own zero, its vacuum level, so a change of binding energy between faces includes that of their potentials, and spectra wouldn't show it as it stands. Members can differ in their site and coverage, and their own records have the known errors."], "members": [{"member": "bare C54-TiSi₂(001)", "note": "4f7/2 of W in WF6, bonded to 6 F, and to 2 Si and Ti of the surface; its sort is unchecked against measurements", "r²SCAN": 33.27, "RPBE": 33.21, "PBEsol": 33.19}, {"member": "bare NiSi(010), in the setting Pnma, whose b is the shortest axis", "note": "4f7/2 of W in WF6, bonded to 6 F; its own record has a doubt; its sort is unchecked against measurements", "r²SCAN": 33.38, "RPBE": 33.46, "PBEsol": 33.51}, {"member": "bare NiAl(110)", "note": "4f7/2 of W in WF6, bonded to 6 F, and to Ni of the surface; its own record has a doubt; its sort is unchecked against measurements", "r²SCAN": 33.86, "RPBE": 33.75, "PBEsol": 33.74}, {"member": "bare RuAl(110)", "note": "4f7/2 of W in WF6, bonded to 6 F, and to Ru of the surface; its own record has a doubt; its sort is unchecked against measurements", "r²SCAN": 34.01, "RPBE": 33.88, "PBEsol": 33.85}], "agreement": {"margin": 0.1, "all methods": {"on_each_member's_sign": {"agree": 4, "disagree": 0}, "on_each_pair's_order": {"agree": 6, "disagree": 0}}, "RPBE against r²SCAN": {"on_each_member's_sign": {"agree": 4, "disagree": 0}, "on_each_pair's_order": {"agree": 6, "disagree": 0}, "mean_difference": -0.055, "mean_absolute_difference_as_percent_of_the_mean_size": 0.3, "mean_absolute_difference_in_changes_between_members_as_percent_of_their_mean_size": 25.2}, "PBEsol against r²SCAN": {"on_each_member's_sign": {"agree": 4, "disagree": 0}, "on_each_pair's_order": {"agree": 6, "disagree": 0}, "mean_difference": -0.0575, "mean_absolute_difference_as_percent_of_the_mean_size": 0.4, "mean_absolute_difference_in_changes_between_members_as_percent_of_their_mean_size": 33.7}}}, {"quantity": "shift from free WF6's W bonded to 6 F, in eV", "methods_and_checks": ["Plane-wave PAW DFT in VASP 6.6.1, as the difference of total energies with and without a core hole, corrected on a surface for the hole's periodic images. Each functional takes the same structure, which r²SCAN+rVV10 in our DFT code relaxed, mostly from a learned potential's proposal. Each element's binding energies are tied to one measured line, so the functionals' agreement on their size shows little, and it's their changes between members that test them. The runs have a frozen core, and on our test molecules r²SCAN's 2p shifts of Al, Si, P and S were on average 6 to 7% larger than all-electron PySCF's, by up to 0.6 eV, and some metals' were off by as large a share or more. A small shift whose initial- and final-state parts nearly cancel can be off by a larger one. A member with unlike atoms of an element gives the sort that its note names. Unless the quantity names an element, that atom can be of another element from one member to the next, as the one that binds comes first. Outside metals each face has its own zero, its vacuum level, so a change of binding energy between faces includes that of their potentials, and spectra wouldn't show it as it stands. Members can differ in their site and coverage, and their own records have the known errors."], "members": [{"member": "bare C54-TiSi₂(001)", "note": "4f7/2 of W in WF6, bonded to 6 F, and to 2 Si and Ti of the surface; counted from free WF6's W bonded to 6 F; its sort is unchecked against measurements", "r²SCAN": -8.84, "RPBE": -8.31, "PBEsol": -8.15}, {"member": "bare NiSi(010), in the setting Pnma, whose b is the shortest axis", "note": "4f7/2 of W in WF6, bonded to 6 F; counted from free WF6's W bonded to 6 F; its own record has a doubt; its sort is unchecked against measurements", "r²SCAN": -7.77, "RPBE": -7.18, "PBEsol": -6.94}, {"member": "bare NiAl(110)", "note": "4f7/2 of W in WF6, bonded to 6 F, and to Ni of the surface; counted from free WF6's W bonded to 6 F; its own record has a doubt; its sort is unchecked against measurements", "r²SCAN": -7.18, "RPBE": -6.81, "PBEsol": -6.63}, {"member": "bare RuAl(110)", "note": "4f7/2 of W in WF6, bonded to 6 F, and to Ru of the surface; counted from free WF6's W bonded to 6 F; its own record has a doubt; its sort is unchecked against measurements", "r²SCAN": -7.12, "RPBE": -6.71, "PBEsol": -6.53}], "agreement": {"margin": 0.1, "all methods": {"on_each_member's_sign": {"agree": 4, "disagree": 0}, "on_each_pair's_order": {"agree": 5, "disagree": 0, "too_close_to_tell": 1}}, "RPBE against r²SCAN": {"on_each_member's_sign": {"agree": 4, "disagree": 0}, "on_each_pair's_order": {"agree": 5, "disagree": 0, "too_close_to_tell": 1}, "mean_difference": 0.475, "mean_absolute_difference_as_percent_of_the_mean_size": 6.1, "mean_absolute_difference_in_changes_between_members_as_percent_of_their_mean_size": 13.6}, "PBEsol against r²SCAN": {"on_each_member's_sign": {"agree": 4, "disagree": 0}, "on_each_pair's_order": {"agree": 5, "disagree": 0, "too_close_to_tell": 1}, "mean_difference": 0.665, "mean_absolute_difference_as_percent_of_the_mean_size": 8.6, "mean_absolute_difference_in_changes_between_members_as_percent_of_their_mean_size": 16.3}}}, {"quantity": "F 1s binding energy from the Fermi level, in eV", "methods_and_checks": ["Plane-wave PAW DFT in VASP 6.6.1, as the difference of total energies with and without a core hole, corrected on a surface for the hole's periodic images. Each functional takes the same structure, which r²SCAN+rVV10 in our DFT code relaxed, mostly from a learned potential's proposal. Each element's binding energies are tied to one measured line, so the functionals' agreement on their size shows little, and it's their changes between members that test them. The runs have a frozen core, and on our test molecules r²SCAN's 2p shifts of Al, Si, P and S were on average 6 to 7% larger than all-electron PySCF's, by up to 0.6 eV, and some metals' were off by as large a share or more. A small shift whose initial- and final-state parts nearly cancel can be off by a larger one. A member with unlike atoms of an element gives the sort that its note names. Unless the quantity names an element, that atom can be of another element from one member to the next, as the one that binds comes first. Outside metals each face has its own zero, its vacuum level, so a change of binding energy between faces includes that of their potentials, and spectra wouldn't show it as it stands. Members can differ in their site and coverage, and their own records have the known errors."], "members": [{"member": "bare C54-TiSi₂(001)", "note": "1s of F in WF6, bonded to W, and to Ti of the surface; the mean of 2 at 684.00 and 1 at 684.56 in r²SCAN; its sort is unchecked against measurements", "r²SCAN": 684.19, "RPBE": 684.16, "PBEsol": 684.31}, {"member": "bare NiSi(010), in the setting Pnma, whose b is the shortest axis", "note": "1s of F in WF6, bonded to W, and to Si of the surface; its sort is unchecked against measurements", "r²SCAN": 686.24, "RPBE": 686.2, "PBEsol": 686.34}, {"member": "bare NiAl(110)", "note": "1s of F in WF6, bonded to W, and to Al of the surface; the mean of 2 at 684.85 and 2 at 685.15 in r²SCAN; its own record has a doubt; its sort is unchecked against measurements", "r²SCAN": 685.0, "RPBE": 684.97, "PBEsol": 685.11}, {"member": "bare RuAl(110)", "note": "1s of F in WF6, bonded to W, and to Al of the surface; the mean of 2 at 684.55 and 2 at 685.05 in r²SCAN; its own record has a doubt; its sort is unchecked against measurements", "r²SCAN": 684.8, "RPBE": 684.74, "PBEsol": 684.85}], "agreement": {"margin": 0.1, "all methods": {"on_each_member's_sign": {"agree": 4, "disagree": 0}, "on_each_pair's_order": {"agree": 6, "disagree": 0}}, "RPBE against r²SCAN": {"on_each_member's_sign": {"agree": 4, "disagree": 0}, "on_each_pair's_order": {"agree": 6, "disagree": 0}, "mean_difference": -0.04, "mean_absolute_difference_as_percent_of_the_mean_size": 0.0, "mean_absolute_difference_in_changes_between_members_as_percent_of_their_mean_size": 1.6}, "PBEsol against r²SCAN": {"on_each_member's_sign": {"agree": 4, "disagree": 0}, "on_each_pair's_order": {"agree": 6, "disagree": 0}, "mean_difference": 0.095, "mean_absolute_difference_as_percent_of_the_mean_size": 0.0, "mean_absolute_difference_in_changes_between_members_as_percent_of_their_mean_size": 3.5}}}, {"quantity": "shift from free WF6's F bonded to W, in eV", "methods_and_checks": ["Plane-wave PAW DFT in VASP 6.6.1, as the difference of total energies with and without a core hole, corrected on a surface for the hole's periodic images. Each functional takes the same structure, which r²SCAN+rVV10 in our DFT code relaxed, mostly from a learned potential's proposal. Each element's binding energies are tied to one measured line, so the functionals' agreement on their size shows little, and it's their changes between members that test them. The runs have a frozen core, and on our test molecules r²SCAN's 2p shifts of Al, Si, P and S were on average 6 to 7% larger than all-electron PySCF's, by up to 0.6 eV, and some metals' were off by as large a share or more. A small shift whose initial- and final-state parts nearly cancel can be off by a larger one. A member with unlike atoms of an element gives the sort that its note names. Unless the quantity names an element, that atom can be of another element from one member to the next, as the one that binds comes first. Outside metals each face has its own zero, its vacuum level, so a change of binding energy between faces includes that of their potentials, and spectra wouldn't show it as it stands. Members can differ in their site and coverage, and their own records have the known errors."], "members": [{"member": "bare C54-TiSi₂(001)", "note": "1s of F in WF6, bonded to W, and to Ti of the surface; the mean of 2 at -5.64 and 1 at -5.07 in r²SCAN; counted from free WF6's F bonded to W; its sort is unchecked against measurements", "r²SCAN": -5.45, "RPBE": -5.32, "PBEsol": -5.18}, {"member": "bare NiSi(010), in the setting Pnma, whose b is the shortest axis", "note": "1s of F in WF6, bonded to W, and to Si of the surface; counted from free WF6's F bonded to W; its sort is unchecked against measurements", "r²SCAN": -2.43, "RPBE": -2.4, "PBEsol": -2.27}, {"member": "bare NiAl(110)", "note": "1s of F in WF6, bonded to W, and to Al of the surface; the mean of 2 at -3.72 and 2 at -3.41 in r²SCAN; counted from free WF6's F bonded to W; its own record has a doubt; its sort is unchecked against measurements", "r²SCAN": -3.57, "RPBE": -3.55, "PBEsol": -3.42}, {"member": "bare RuAl(110)", "note": "1s of F in WF6, bonded to W, and to Al of the surface; the mean of 2 at -4.10 and 2 at -3.60 in r²SCAN; counted from free WF6's F bonded to W; its own record has a doubt; its sort is unchecked against measurements", "r²SCAN": -3.85, "RPBE": -3.82, "PBEsol": -3.69}], "agreement": {"margin": 0.1, "all methods": {"on_each_member's_sign": {"agree": 4, "disagree": 0}, "on_each_pair's_order": {"agree": 6, "disagree": 0}}, "RPBE against r²SCAN": {"on_each_member's_sign": {"agree": 4, "disagree": 0}, "on_each_pair's_order": {"agree": 6, "disagree": 0}, "mean_difference": 0.0525, "mean_absolute_difference_as_percent_of_the_mean_size": 1.4, "mean_absolute_difference_in_changes_between_members_as_percent_of_their_mean_size": 3.5}, "PBEsol against r²SCAN": {"on_each_member's_sign": {"agree": 4, "disagree": 0}, "on_each_pair's_order": {"agree": 6, "disagree": 0}, "mean_difference": 0.185, "mean_absolute_difference_as_percent_of_the_mean_size": 4.8, "mean_absolute_difference_in_changes_between_members_as_percent_of_their_mean_size": 3.9}}}, {"quantity": "shift from the substrate's own line, of a surface atom that the species has changed, in eV", "methods_and_checks": ["Plane-wave PAW DFT in VASP 6.6.1, as the difference of total energies with and without a core hole, corrected on a surface for the hole's periodic images. Each functional takes the same structure, which r²SCAN+rVV10 in our DFT code relaxed, mostly from a learned potential's proposal. Each element's binding energies are tied to one measured line, so the functionals' agreement on their size shows little, and it's their changes between members that test them. The runs have a frozen core, and on our test molecules r²SCAN's 2p shifts of Al, Si, P and S were on average 6 to 7% larger than all-electron PySCF's, by up to 0.6 eV, and some metals' were off by as large a share or more. A small shift whose initial- and final-state parts nearly cancel can be off by a larger one. A member with unlike atoms of an element gives the sort that its note names. Unless the quantity names an element, that atom can be of another element from one member to the next, as the one that binds comes first. Outside metals each face has its own zero, its vacuum level, so a change of binding energy between faces includes that of their potentials, and spectra wouldn't show it as it stands. Members can differ in their site and coverage, and their own records have the known errors."], "members": [{"member": "bare C54-TiSi₂(001)", "note": "2p3/2 of surface Ti bonded to 8 Si, and to F of the species; its sort is unchecked against measurements", "r²SCAN": 0.94, "RPBE": 0.86, "PBEsol": 0.86}, {"member": "bare NiSi(010), in the setting Pnma, whose b is the shortest axis", "note": "2p3/2 of surface Si bonded to 4 Ni and Si, and to F of the species; its sort is unchecked against measurements", "r²SCAN": 0.65, "RPBE": 0.58, "PBEsol": 0.58}, {"member": "bare NiAl(110)", "note": "2p3/2 of surface Ni bonded to 6 Al and 3 Ni, and to W of the species; its own record has a doubt; its sort is unchecked against measurements", "r²SCAN": 0.26, "RPBE": 0.27, "PBEsol": 0.27}, {"member": "bare RuAl(110)", "note": "3d5/2 of surface Ru bonded to 6 Al and 4 Ru, and to F of the species; its own record has a doubt; its sort is unchecked against measurements", "r²SCAN": -0.04, "RPBE": -0.04, "PBEsol": -0.02}], "agreement": {"margin": 0.1, "all methods": {"on_each_member's_sign": {"agree": 3, "disagree": 0, "too_close_to_tell": 1}, "on_each_pair's_order": {"agree": 6, "disagree": 0}}, "RPBE against r²SCAN": {"on_each_member's_sign": {"agree": 3, "disagree": 0, "too_close_to_tell": 1}, "on_each_pair's_order": {"agree": 6, "disagree": 0}, "mean_difference": -0.035, "mean_absolute_difference_as_percent_of_the_mean_size": 8.5, "mean_absolute_difference_in_changes_between_members_as_percent_of_their_mean_size": 10.2}, "PBEsol against r²SCAN": {"on_each_member's_sign": {"agree": 3, "disagree": 0, "too_close_to_tell": 1}, "on_each_pair's_order": {"agree": 6, "disagree": 0}, "mean_difference": -0.03, "mean_absolute_difference_as_percent_of_the_mean_size": 9.5, "mean_absolute_difference_in_changes_between_members_as_percent_of_their_mean_size": 11.4}}}]}